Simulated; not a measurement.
{"title": "The residual resistivity of TiSi2 (C49) with a long-range order of 0.91", "composition, at.%": {"Ti": 33.3, "Si": 66.7}, "the perfect crystal": "TiSi2 (C49), Cmcm (63)", "series": ["The residual resistivity of TiSi2 (C49) as it loses its order", "The residual resistivity of silicides with a long-range order of about 0.9"], "method": "The Kubo–Greenwood formula, summed by our own script on the levels and velocities of plane-wave PAW DFT in VASP 6.6.1, in r²SCAN, PBEsol and LDA, all on structures that PBEsol relaxed at 400 eV on 2×2×2 k-points. Each method has one self-consistent run on each cell, on 8 other inequivalent k-points, at 400 eV, with a Gaussian smearing of 0.1 eV and the PBE PAW datasets Si and Ti_pv. The runs have no spin, and no moments were tried. A periodic cell conducts perfectly by itself, so each one's conductivity, as a mean over directions, was summed with an added scattering rate η of 0.1 to 0.5 eV (a Lorentzian's half width), and fitted to 1/(ρ + aη) + cη. The result is the cells' mean ρ, and the extrapolation is our own. The atoms are at rest, so it leaves out phonons, as well as grain boundaries, surfaces, spin–orbit coupling and localisation beyond the cell.", "structures found by": "Three supercells of different shapes each had 66 Ti and 132 Si sites. In each, 4 random atoms of each element swapped places. The long-range order is 1 less the shares of each element's sites that hold the other, so that 0 is random. Each cell was shaken and relaxed on the learned potential PET-MAD, and PBEsol then relaxed its atoms and its cell. The disorder is frozen in, and wasn't annealed. We didn't calculate whether the crystal would hold so much, or would hold it in this form, so a real film may instead have other defects, clusters or a second phase.", "our tests": "We compared about 680 of our results with about 3 defects for each 100 sites, in PBEsol, with the dilute limit by another method and program, which they needn't match exactly. In hosts with ample carriers, about 530 defects with no spin gave a median of 0.99 times that limit, with four fifths between 0.78 and 1.22 times, and all between 0.3 and 2.5. Another 70 weak scatterers, whose limit is under 5 µΩ·cm, gave 0.8 to 2.3 times, and 34 that were run with spin 0.2 to 1.9. In semimetals and other hosts with few carriers, 46 gave 0.1 to 3.3 times. That leaves out the cases that we call unresolved and ten whose guests lay in another place, and no larger amount was compared. The functionals share these errors, so their spread is no bound on them.", "lab check": "This method narrowly passed its lab check on crystals. r²SCAN (or PBEsol, for three with moments) was off by a factor of 1.32 on average, where our limit for passing is 1.35, against the measured residual resistivities of 21 crystals with 2 to 26% of vacancies or solutes. It gave 0.6 to 1.3 times the measured value, but 3.5 times for one nitride whose perfect crystal is unstable. It put in the right order all ten pairs that differ only in amount, and whose measured values differ by over 20%. None had interstitials or exchanged atoms, and none was of NiAl, TiN, Ru, Mo, Rh or Ir.", "results": {"r²SCAN": {"the residual resistivity, in µΩ·cm": 133, "the same from each cell alone, µΩ·cm": [124, 129, 145], "the same from η of 0.2 to 0.6 eV, µΩ·cm": 146, "the same for the perfect crystal, which should give zero, µΩ·cm": 7.4, "states at the Fermi level, per eV and atom": 0.3, "the perfect crystal's states there": 0.24, "energy over the perfect crystal, eV per atom": 0.098}, "PBEsol": {"the residual resistivity, in µΩ·cm": 137, "the same from each cell alone, µΩ·cm": [131, 128, 151], "the same from η of 0.2 to 0.6 eV, µΩ·cm": 149, "the same for the perfect crystal, which should give zero, µΩ·cm": 8.8, "states at the Fermi level, per eV and atom": 0.32, "the perfect crystal's states there": 0.26, "energy over the perfect crystal, eV per atom": 0.091}, "LDA": {"the residual resistivity, in µΩ·cm": 138, "the same from each cell alone, µΩ·cm": [133, 130, 153], "the same from η of 0.2 to 0.6 eV, µΩ·cm": 151, "the same for the perfect crystal, which should give zero, µΩ·cm": 9.2, "states at the Fermi level, per eV and atom": 0.32, "the perfect crystal's states there": 0.26, "energy over the perfect crystal, eV per atom": 0.094}}, "the methods' range, as % of their mean": 4, "each element's rough share of the states at the Fermi level within the atoms' spheres, in r²SCAN, %": {"Ti": 83, "Si": 17}, "the relaxed cells, in PBEsol": {"density, g/cm³": 4.09, "the perfect crystal's density, g/cm³": 4.13, "swelling over the perfect crystal with as many sites, % by volume (unsure by 0.5 points or more)": 1.0, "the largest principal strain of any cell against the perfect crystal, at equal volumes, % (unsure by up to 2 points)": 1.1, "rms move of the atoms from their sites, Å": 0.15, "shortest and typical distance from an atom of the first element to the nearest of the second, Å": {"Ti–Ti": [2.61, 3.21], "Ti–Si": [2.43, 2.55], "Si–Si": [2.35, 2.44]}}, "the first cell": {"vectors, Å": [[1.777, -6.638, -10.711], [14.26, 0.003, 3.575], [-0.002, -13.285, 7.145]], "atoms, Å": [["Si", 3.54, -7.42, -8.03], ["Si", 3.67, -19.07, -2.64], ["Si", 3.54, -16.57, -0.86], ["Si", 1.77, -3.34, 0.88], ["Si", 3.53, -7.44, -4.5], ["Si", 3.56, -5.79, -6.25], ["Si", 3.54, -3.32, -4.45], ["Si", 3.55, -9.98, -6.25], ["Si", 3.52, -7.48, -0.87], ["Si", 3.54, -5.87, -2.68], ["Si", 3.55, -3.33, -0.91], ["Si", 3.55, -9.99, -2.68], ["Si", 3.53, -7.48, 2.67], ["Si", 3.5, -5.86, 0.87], ["Si", 3.54, -3.33, 2.65], ["Si", 3.6, -10.0, 0.95], ["Si", 5.33, -14.06, -4.39], ["Si", 5.31, -12.52, -6.26], ["Si", 5.31, -9.94, -4.47], ["Si", 3.61, -9.95, 4.47], ["Si", 5.3, -14.05, -0.9], ["Si", 5.37, -12.34, -2.66], ["Si", 5.3, -9.94, -0.83], ["Si", 5.36, -16.59, -2.62], ["Si", 5.52, -14.26, 2.57], ["Si", 5.3, -12.5, 0.97], ["Si", 5.35, -9.93, 2.7], ["Si", 5.32, -16.56, 0.93], ["Si", 5.35, -14.1, 6.31], ["Si", 5.3, -12.65, 4.42], ["Si", 5.32, -9.89, 6.27], ["Si", 5.34, -3.36, -2.65], ["Si", 7.11, -7.4, -8.07], ["Si", 5.49, -12.38, 7.99], ["Si", 7.13, -16.61, -0.85], ["Si", 5.31, -3.35, 0.87], ["Si", 7.44, -14.42, 0.25], ["Si", 7.12, -7.61, -4.42], ["Si", 7.12, -5.94, -6.19], ["Si", 7.11, -16.58, 2.71], ["Si", 7.06, -9.99, -6.27], ["Si", 7.12, -7.57, -0.92], ["Si", 7.12, -5.88, -2.68], ["Si", 7.12, -3.37, -0.88], ["Si", 7.14, -7.23, 2.78], ["Si", 7.12, -5.89, 0.84], ["Si", 7.12, -3.36, 2.59], ["Si", 7.14, -9.93, 0.94], ["Si", 7.03, -11.83, 5.79], ["Si", 8.82, -13.72, -4.56], ["Si", 8.92, -10.0, -4.39], ["Si", 7.13, -9.8, 4.4], ["Si", 9.4, -14.24, -1.27], ["Si", 8.84, -12.21, -2.62], ["Si", 8.94, -9.95, -0.86], ["Si", 8.88, -16.72, -2.69], ["Si", 8.77, -14.17, 2.62], ["Si", 8.92, -12.52, 0.88], ["Si", 8.95, -9.93, 2.7], ["Si", 8.92, -16.61, 0.98], ["Si", 8.9, -14.11, 6.29], ["Si", 8.97, -12.56, 4.46], ["Si", 8.87, -10.05, 6.25], ["Si", 8.9, -3.36, -2.64], ["Si", 10.66, -14.55, -3.31], ["Si", 10.69, -7.4, -8.05], ["Si", 8.76, -12.44, 7.98], ["Si", 10.65, -16.54, -0.84], ["Si", 8.93, -3.34, 0.87], ["Si", 10.72, -7.47, -4.47], ["Si", 10.68, -5.84, -6.22], ["Si", 10.68, -16.63, 2.75], ["Si", 10.77, -10.01, -6.24], ["Si", 10.73, -7.47, -0.87], ["Si", 10.7, -5.88, -2.66], ["Si", 10.7, -3.34, -0.89], ["Si", 10.74, -9.97, -2.66], ["Si", 10.72, -7.44, 2.67], ["Si", 10.75, -5.84, 0.86], ["Si", 10.71, -3.33, 2.66], ["Si", 10.69, -9.97, 0.89], ["Si", 10.86, -7.42, 6.21], ["Si", 10.71, -5.83, 4.44], ["Si", 12.51, -9.96, -4.44], ["Si", 10.73, -9.96, 4.5], ["Si", 12.39, -14.19, -0.9], ["Si", 12.54, -12.53, -2.62], ["Si", 12.5, -9.97, -0.89], ["Si", 12.42, -16.57, -2.67], ["Si", 12.45, -14.1, 2.71], ["Si", 12.45, -12.53, 0.87], ["Si", 12.46, -9.97, 2.67], ["Si", 12.42, -16.62, 0.98], ["Si", 12.45, -14.05, 6.3], ["Si", 12.43, -12.51, 4.46], ["Si", 12.54, -9.95, 6.36], ["Si", 12.48, -16.59, 4.49], ["Si", 12.43, -0.82, 2.66], ["Si", 12.5, -12.38, 8.12], ["Si", 14.05, -16.51, -0.78], ["Si", 12.48, -3.33, 0.89], ["Si", 14.27, -7.43, -4.47], ["Si", 14.14, -19.07, 0.92], ["Si", 14.26, -16.58, 2.71], ["Si", 12.5, -3.33, 4.46], ["Si", 14.27, -7.45, -0.9], ["Si", 14.27, -5.84, -2.67], ["Si", 14.27, -3.3, -0.88], ["Si", 14.28, -9.98, -2.67], ["Si", 14.27, -7.46, 2.67], ["Si", 14.26, -5.85, 0.89], ["Si", 14.26, -3.32, 2.66], ["Si", 14.24, -9.98, 0.89], ["Si", 14.26, -7.59, 6.29], ["Si", 14.27, -5.91, 4.49], ["Si", 1.78, -9.96, -8.05], ["Si", 14.19, -10.04, 4.47], ["Si", 0.01, -12.27, 6.6], ["Si", 1.77, -14.18, -4.46], ["Si", 1.77, -12.55, -6.25], ["Si", 1.77, -9.98, -4.47], ["Si", 1.76, -13.89, -0.77], ["Si", 1.77, -12.52, -2.7], ["Si", 1.76, -10.02, -0.95], ["Si", 1.76, -16.61, -2.77], ["Si", 1.79, -13.84, 2.65], ["Si", 1.66, -10.04, 2.86], ["Si", 1.77, -16.57, 0.9], ["Si", 1.82, -14.09, 6.23], ["Si", 1.67, -12.36, 4.55], ["Si", 3.73, -16.53, -4.4], ["Si", 1.79, -3.32, -2.69], ["Ti", 1.76, -5.31, 2.68], ["Ti", 3.53, -14.62, -2.64], ["Ti", 3.53, -11.95, -4.48], ["Ti", 3.56, -14.62, 0.94], ["Ti", 3.61, -11.96, -0.97], ["Ti", 3.58, -14.65, 4.46], ["Ti", 3.63, -11.93, 2.8], ["Ti", 3.53, -1.37, 0.9], ["Ti", 3.62, -11.93, 6.27], ["Ti", 5.32, -8.0, -6.28], ["Ti", 5.38, -18.55, -0.83], ["Ti", 5.22, -7.96, -2.68], ["Ti", 5.34, -5.31, -4.46], ["Ti", 5.33, -7.97, 0.93], ["Ti", 5.33, -5.34, -0.9], ["Ti", 5.33, -7.92, 4.48], ["Ti", 5.25, -5.32, 2.57], ["Ti", 7.16, -14.62, -2.63], ["Ti", 7.02, -11.9, -4.44], ["Ti", 7.08, -11.91, -0.77], ["Ti", 7.13, -14.69, 4.51], ["Ti", 7.1, -9.91, -2.61], ["Ti", 7.13, -11.9, 2.75], ["Ti", 7.12, -1.4, 0.91], ["Ti", 8.92, -8.05, -6.28], ["Ti", 7.16, -5.21, 4.42], ["Ti", 8.89, -18.56, -0.82], ["Ti", 9.02, -7.99, -2.68], ["Ti", 8.89, -5.33, -4.44], ["Ti", 8.93, -7.97, 0.93], ["Ti", 8.91, -5.34, -0.9], ["Ti", 8.95, -7.96, 4.5], ["Ti", 9.01, -5.32, 2.56], ["Ti", 10.82, -11.95, -4.35], ["Ti", 10.67, -14.66, 0.95], ["Ti", 10.73, -11.92, -0.86], ["Ti", 10.67, -14.65, 4.49], ["Ti", 10.69, -11.94, 2.67], ["Ti", 10.68, -1.39, 0.89], ["Ti", 10.68, -11.92, 6.29], ["Ti", 12.48, -8.01, -6.25], ["Ti", 12.38, -18.56, -0.88], ["Ti", 12.51, -7.99, -2.68], ["Ti", 12.46, -5.29, -4.41], ["Ti", 12.5, -8.0, 0.89], ["Ti", 12.5, -5.29, -0.9], ["Ti", 12.52, -8.02, 4.43], ["Ti", 12.5, -5.3, 2.69], ["Ti", 14.24, -14.64, -2.62], ["Ti", 14.28, -11.93, -4.47], ["Ti", 14.24, -14.6, 0.96], ["Ti", 14.28, -11.94, -0.88], ["Ti", 14.24, -14.6, 4.5], ["Ti", 14.16, -11.96, 2.6], ["Ti", 14.27, -14.65, 8.03], ["Ti", 14.15, -12.0, 6.28], ["Ti", 1.78, -7.98, -9.85], ["Ti", 1.77, -8.0, -6.27], ["Ti", 14.21, -10.37, 8.49], ["Ti", 1.76, -5.27, -8.05], ["Ti", 1.77, -8.02, -2.68], ["Ti", 1.77, -5.29, -4.47], ["Ti", 1.76, -8.07, 0.89], ["Ti", 1.79, -11.87, 0.91], ["Ti", 1.76, -5.3, -0.9], ["Ti", 1.81, -8.01, 4.48]]}, "run_times": ["relaxations with the learned potential PET-MAD, and not DFT, 4 runs (198 atoms): 38 to 88 s each on 4 vCPUs (AMD EPYC).", "PBEsol relaxation, in VASP, 5 runs (198 atoms): 1,616 to 5,817 s each on 32 vCPUs (AMD EPYC, Intel Xeon).", "r²SCAN single point with optical matrix elements, in VASP, 6 runs (198 atoms): 1,621 to 3,449 s each on 32 vCPUs (AMD EPYC, Intel Xeon).", "PBEsol single point with optical matrix elements, in VASP, 6 runs (198 atoms): 1,127 to 1,777 s each on 32 vCPUs (AMD EPYC, Intel Xeon).", "LDA single point with optical matrix elements, in VASP, 6 runs (198 atoms): 1,025 to 2,299 s each on 32 vCPUs (AMD EPYC, Intel Xeon)."]}